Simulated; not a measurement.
{"material": "amorphous SiO₂/largely crystalline HfO₂ with an oxide layer of 75% Ge and 25% Pr", "family": "dipole layers between amorphous silica and largely crystalline hafnia", "design": {"dopant": "Ge", "codopant": "Pr", "share": 25}, "added_cations_1e14_per_cm2": {"Ge": 5.44, "Pr": 1.81}, "method": "Learned potentials made this structure. NEP89 quenched the two films, and PET-MAD relaxed them, and then, with every mass set to 25 u, melted the middle of the stack at 5000 K, held it at 3200 K for 4.5 ps, cooled it to 1400 K in 9 ps and then to 100 K, and relaxed it. r²SCAN in our DFT code at 500 eV (PAW, Γ point, dipole correction) then relaxed it for up to 12 steps, towards 0.12 eV/Å. Atoms tagged 0 stayed where the potentials put them, and those tagged 2 moved as one body. The undoped stacks' and crystalline oxides' values were calculated beforehand in our DFT code, with the same PAW files. A threshold shift is the vacuum step of a blank, which is the same stack with a layer of HfO₂, less this stack's. The learned potential is poor for open 4f shells, so it melted La in place of Pr, and only the DFT relaxation tells the two apart. There Pr is trivalent, with its 4f electrons held in the core, so their levels are left out of the gap.", "check_against_measurements": "This method missed its check: for six elements, differences between mean shifts were 0.32 V off, where 0.25 was allowed and predicting no change gives 0.44. That supports a large change's direction, and not its size. The other quantities are unchecked. No measured shift was compared for Ge. No measured shift was compared for Pr.", "limits": "There is no silicon channel, gate metal or fixed charge, and the layer was put at the interface by hand. The potentials have no explicit long-range electrostatics. PET-MAD's energies favour large dipoles more than r²SCAN's do, so it probably exaggerates differences between layers. The slab's free faces can set its gap. The melt's height is fixed by an assumed volume for each oxide, which the added thickness mostly repeats.", "note": "This is one small glass. Its step scatters from glass to glass by 0.6 to 1.2 V, depending on the layer, so only the mean of many is a prediction. A state's shares are as our DFT code divides it among the atoms, and another division would give other shares.", "caution": "Some of these results are doubtful; see the notes after them.", "zero_of_the_shifts": "The blank only adds HfO₂ to HfO₂, which should shift nothing, yet its vacuum step lies 0.26 ± 0.05 V from that of the stack with no layer, for an unknown cause. So the zero of these shifts is unsure by about that much, and those from the blank were mostly more negative than the measured ones. This layer's mean shift is negative from the blank and positive from the stack with no layer, so the calculation doesn't show which way it moves a threshold.", "threshold_shift_of_all_cells_V": {"mean": -0.194, "standard_error": 0.071, "cells": 126, "mean_from_the_stack_with_no_layer": 0.079}, "r2SCAN": {"vacuum_step_hafnia_less_silica_eV": -1.53, "slab_gap_eV": 3.945, "highest_filled_state_shares": {"O": 0.95, "Si": 0.02, "Hf": 0.01, "Pr": 0.0, "Ge": 0.02}, "lowest_empty_state_shares": {"O": 0.61, "Si": 0.03, "Hf": 0.09, "Pr": 0.01, "Ge": 0.26}, "threshold_shift_V": 0.762, "largest_force_left_eV_per_angstrom": 0.11, "dopants": {"Ge": {"effective_coordination_number": 4.06, "oxygen_bond_angstrom": 1.767, "share_of_its_oxygens_on_Si": 0.35, "share_of_its_oxygens_on_Hf": 0.45}, "Pr": {"effective_coordination_number": 5.2, "oxygen_bond_angstrom": 2.368, "share_of_its_oxygens_on_Si": 0.3, "share_of_its_oxygens_on_Hf": 0.8}}, "Si_O_Si_bridges": 41, "oxygens_on_one_Si": 14, "O_O_bonds": 0}, "structure_from_the_learned_potentials": {"cell_angstrom": [10.5, 10.5, 29.0], "elements": "O Si Si O O Si Si O O Si O O O O O O Si Si O O O O O Si O O O O O Si O O Si Si Si O O O O O Si O Si O O Si O Si O O O O O O Si Si Si O Si O Si O O O O O Si Si Si O O O O O Hf O O O O O Hf O Hf O Hf O O O O Hf O O O O O Hf O Hf Hf O Hf O O Hf Hf O O O O Hf O O Hf O O Hf Hf O Hf Hf O Hf Hf O O O Hf O O O O Hf O Hf O O Hf Hf O O O O O O O O Pr O O O Ge Pr O O O Ge O O Ge O Ge O O Ge O O Ge", "tags": "10001001011011011111001100001111101001110010110010011001110010110010011122221221212122121122222112222121121211221221121211111121211221122211111111111111111111111111111", "positions_angstrom": [[9.759, 3.701, 9.461], [0.858, 0.258, 6.392], [0.683, 7.931, 6.044], [0.767, 7.976, 7.674], [1.242, 9.512, 17.923], [5.648, 7.048, 6.299], [1.409, 3.101, 6.457], [6.787, 3.177, 13.033], [6.904, 7.275, 5.247], [5.644, 4.593, 15.579], [10.168, 1.915, 12.146], [8.52, 2.298, 7.92], [8.317, 5.392, 13.785], [6.981, 9.516, 9.336], [2.857, 6.079, 7.764], [5.647, 2.994, 15.521], [0.187, 8.49, 14.479], [8.688, 1.306, 11.797], [9.335, 5.739, 11.438], [2.065, 0.648, 11.96], [10.346, 3.455, 6.199], [1.143, 9.414, 5.51], [9.215, 10.203, 18.27], [8.06, 6.357, 10.682], [4.306, 6.373, 5.643], [8.108, 4.556, 6.698], [7.948, 8.412, 7.331], [8.141, 2.042, 5.447], [2.939, 8.597, 12.428], [8.239, 3.043, 9.328], [6.745, 5.735, 11.444], [1.195, 5.347, 9.418], [2.585, 7.06, 11.944], [8.178, 8.204, 5.71], [8.454, 9.269, 10.068], [1.36, 10.481, 7.915], [1.685, 6.778, 5.516], [1.53, 2.952, 10.61], [8.164, 7.937, 10.912], [9.686, 7.564, 13.606], [8.206, 0.493, 6.0], [6.148, 6.028, 7.447], [10.396, 9.933, 17.14], [6.993, 0.261, 7.095], [5.534, 5.347, 14.139], [2.201, 9.926, 13.042], [1.627, 2.932, 8.044], [8.802, 3.104, 6.523], [9.875, 9.25, 9.27], [5.395, 8.51, 7.028], [6.852, 3.969, 8.949], [7.859, 0.891, 13.081], [1.955, 8.243, 9.601], [9.749, 0.4, 6.514], [2.838, 5.842, 6.17], [0.89, 3.745, 9.337], [10.209, 6.352, 12.642], [3.02, 5.889, 13.023], [6.639, 9.308, 7.764], [1.596, 1.596, 5.824], [1.262, 2.081, 11.944], [2.412, 4.269, 5.884], [0.671, 9.753, 13.568], [7.949, 2.252, 10.677], [9.667, 7.594, 5.521], [8.064, 9.692, 5.005], [2.268, 6.584, 9.225], [0.899, 9.18, 8.765], [7.376, 5.182, 8.015], [8.187, 6.105, 9.081], [8.015, 0.401, 15.885], [3.249, 6.501, 10.549], [4.588, 6.622, 22.183], [4.258, 8.371, 23.994], [3.109, 10.121, 23.568], [7.067, 4.872, 23.948], [8.541, 8.378, 20.182], [9.511, 8.374, 23.991], [7.109, 10.125, 21.988], [0.758, 3.218, 18.228], [0.446, 1.372, 22.462], [1.059, 8.298, 20.368], [5.702, 4.871, 22.47], [7.194, 5.127, 16.182], [3.112, 3.121, 23.566], [1.814, 4.877, 23.944], [4.614, 5.233, 16.63], [7.115, 6.616, 21.986], [5.885, 3.171, 18.43], [7.522, 10.025, 19.821], [4.585, 3.122, 22.175], [4.584, 10.124, 22.184], [9.836, 6.625, 22.178], [1.813, 1.372, 23.934], [9.51, 4.877, 23.995], [1.855, 10.074, 19.809], [3.645, 6.828, 18.69], [8.365, 6.622, 23.571], [5.7, 1.374, 22.473], [9.508, 1.367, 23.99], [8.364, 3.123, 23.576], [3.614, 9.468, 19.363], [1.86, 3.126, 21.982], [2.054, 3.164, 19.836], [4.697, 4.875, 18.711], [7.116, 3.122, 21.99], [0.59, 1.369, 20.153], [9.836, 3.126, 22.186], [3.375, 3.228, 18.163], [9.804, 1.7, 18.558], [9.83, 10.122, 22.173], [7.069, 8.371, 23.94], [9.936, 4.974, 18.431], [1.86, 10.119, 21.981], [1.864, 6.621, 21.982], [7.303, 3.209, 19.886], [7.528, 6.718, 19.95], [4.254, 1.376, 23.994], [5.01, 8.446, 18.48], [3.112, 6.621, 23.569], [3.235, 4.804, 20.138], [4.705, 1.485, 18.736], [1.994, 6.518, 19.899], [5.999, 8.325, 20.276], [0.679, 4.869, 20.293], [8.658, 3.275, 18.238], [0.451, 4.876, 22.467], [6.156, 6.499, 18.276], [1.817, 8.374, 23.938], [8.542, 4.963, 20.042], [5.936, 10.406, 18.472], [8.363, 10.121, 23.57], [7.066, 1.376, 23.949], [7.129, 1.842, 14.616], [3.811, 0.857, 16.838], [4.256, 4.867, 23.989], [0.45, 8.375, 22.463], [5.698, 8.373, 22.47], [8.678, 6.586, 18.038], [5.87, 1.55, 20.409], [5.976, 4.915, 20.336], [8.366, 1.397, 19.99], [7.005, 8.62, 17.506], [3.074, 1.396, 19.914], [10.044, 5.057, 16.323], [4.163, 8.55, 16.509], [2.533, 6.603, 16.402], [9.989, 8.987, 15.885], [1.049, 6.239, 18.178], [1.963, 2.906, 13.199], [1.969, 4.628, 13.632], [2.086, 2.399, 16.247], [3.042, 10.482, 14.359], [7.362, 7.734, 15.305], [2.365, 4.46, 15.306], [7.166, 9.425, 15.88], [0.977, 7.008, 11.853], [0.207, 1.018, 16.764], [8.808, 4.584, 15.257], [8.858, 10.41, 11.072], [4.134, 10.081, 15.678], [0.298, 5.082, 13.493], [1.525, 7.699, 14.825], [6.797, 4.877, 12.975], [8.702, 2.882, 15.167], [5.764, 10.242, 15.025], [7.366, 6.869, 16.9]]}, "structure_after_r2SCAN": {"cell_angstrom": [10.5, 10.5, 29.0], "elements": "O Si Si O O Si Si O O Si O O O O O O Si Si O O O O O Si O O O O O Si O O Si Si Si O O O O O Si O Si O O Si O Si O O O O O O Si Si Si O Si O Si O O O O O Si Si Si O O O O O Hf O O O O O Hf O Hf O Hf O O O O Hf O O O O O Hf O Hf Hf O Hf O O Hf Hf O O O O Hf O O Hf O O Hf Hf O Hf Hf O Hf Hf O O O Hf O O O O Hf O Hf O O Hf Hf O O O O O O O O Pr O O O Ge Pr O O O Ge O O Ge O Ge O O Ge O O Ge", "tags": "10001001011011011111001100001111101001110010110010011001110010110010011122221221212122121122222112222121121211221221121211111121211221122211111111111111111111111111111", "positions_angstrom": [[9.779, 3.73, 9.43], [0.858, 0.258, 6.392], [0.683, 7.931, 6.044], [0.767, 7.976, 7.674], [1.215, 9.744, 18.029], [5.648, 7.048, 6.299], [1.409, 3.101, 6.457], [6.7, 3.261, 13.086], [6.904, 7.275, 5.247], [5.648, 4.752, 15.673], [10.225, 1.934, 12.168], [8.52, 2.298, 7.92], [8.294, 5.468, 13.843], [6.985, 9.525, 9.331], [2.857, 6.079, 7.764], [5.676, 3.155, 15.626], [0.226, 8.578, 14.527], [8.728, 1.363, 11.833], [9.362, 5.813, 11.485], [2.139, 0.733, 12.01], [10.346, 3.455, 6.199], [1.143, 9.414, 5.51], [9.184, 10.389, 18.314], [8.075, 6.386, 10.71], [4.306, 6.373, 5.643], [8.108, 4.556, 6.698], [7.948, 8.412, 7.331], [8.141, 2.042, 5.447], [2.981, 8.67, 12.439], [8.26, 3.064, 9.328], [6.767, 5.772, 11.486], [1.224, 5.36, 9.442], [2.614, 7.132, 11.951], [8.178, 8.204, 5.71], [8.452, 9.307, 10.086], [1.36, 10.481, 7.915], [1.685, 6.778, 5.516], [1.554, 2.981, 10.621], [8.168, 7.97, 10.918], [9.715, 7.63, 13.677], [8.206, 0.493, 6.0], [6.148, 6.028, 7.447], [10.384, 10.131, 17.191], [6.993, 0.261, 7.095], [5.542, 5.484, 14.223], [2.24, 9.993, 13.072], [1.627, 2.932, 8.044], [8.802, 3.104, 6.523], [9.888, 9.294, 9.301], [5.395, 8.51, 7.028], [6.852, 3.969, 8.949], [7.916, 1.027, 13.149], [1.962, 8.254, 9.593], [9.749, 0.4, 6.514], [2.838, 5.842, 6.17], [0.912, 3.759, 9.343], [10.241, 6.444, 12.68], [3.042, 5.95, 13.018], [6.639, 9.308, 7.764], [1.596, 1.596, 5.824], [1.316, 2.15, 11.986], [2.412, 4.269, 5.884], [0.699, 9.795, 13.549], [8.004, 2.32, 10.711], [9.667, 7.594, 5.521], [8.064, 9.692, 5.005], [2.29, 6.597, 9.233], [0.899, 9.18, 8.765], [7.376, 5.182, 8.015], [8.174, 6.097, 9.109], [8.034, 0.52, 15.912], [3.273, 6.548, 10.557], [4.585, 6.83, 22.284], [4.255, 8.579, 24.094], [3.106, 10.329, 23.668], [7.064, 5.08, 24.048], [8.53, 8.579, 20.272], [9.508, 8.582, 24.092], [7.106, 10.333, 22.089], [0.75, 3.391, 18.32], [0.443, 1.58, 22.562], [1.03, 8.49, 20.468], [5.699, 5.079, 22.57], [7.181, 5.297, 16.291], [3.109, 3.329, 23.666], [1.812, 5.085, 24.044], [4.616, 5.408, 16.719], [7.112, 6.824, 22.087], [5.886, 3.378, 18.529], [7.504, 10.212, 19.906], [4.582, 3.33, 22.275], [4.581, 10.332, 22.284], [9.834, 6.833, 22.279], [1.81, 1.58, 24.034], [9.507, 5.085, 24.095], [1.843, 10.264, 19.911], [3.631, 7.004, 18.785], [8.362, 6.83, 23.672], [5.697, 1.582, 22.573], [9.505, 1.575, 24.09], [8.361, 3.331, 23.677], [3.585, 9.599, 19.521], [1.857, 3.334, 22.082], [2.043, 3.363, 19.938], [4.687, 5.072, 18.823], [7.113, 3.33, 22.09], [0.58, 1.578, 20.262], [9.833, 3.334, 22.286], [3.362, 3.442, 18.256], [9.792, 1.873, 18.654], [9.827, 10.33, 22.274], [7.066, 8.579, 24.04], [9.924, 5.163, 18.514], [1.857, 10.327, 22.081], [1.861, 6.829, 22.082], [7.301, 3.407, 19.984], [7.525, 6.912, 20.054], [4.252, 1.584, 24.094], [4.984, 8.625, 18.584], [3.109, 6.829, 23.67], [3.221, 5.002, 20.247], [4.709, 1.693, 18.811], [1.974, 6.721, 19.984], [5.997, 8.517, 20.371], [0.665, 5.076, 20.385], [8.654, 3.458, 18.358], [0.448, 5.084, 22.567], [6.144, 6.677, 18.377], [1.814, 8.582, 24.039], [8.541, 5.162, 20.146], [5.895, 10.589, 18.572], [8.36, 10.329, 23.67], [7.063, 1.584, 24.049], [7.095, 1.958, 14.655], [3.772, 1.032, 16.911], [4.254, 5.075, 24.089], [0.447, 8.583, 22.564], [5.695, 8.581, 22.57], [8.678, 6.778, 18.128], [5.848, 1.761, 20.496], [5.97, 5.119, 20.439], [8.35, 1.578, 20.08], [6.961, 8.795, 17.581], [3.062, 1.587, 19.958], [10.01, 5.185, 16.41], [4.103, 8.711, 16.627], [2.569, 6.729, 16.501], [10.064, 9.161, 15.928], [1.072, 6.388, 18.246], [1.976, 3.015, 13.235], [1.987, 4.729, 13.679], [2.076, 2.602, 16.403], [3.03, 10.548, 14.422], [7.388, 7.884, 15.399], [2.37, 4.62, 15.362], [7.151, 9.572, 15.947], [1.001, 7.101, 11.88], [0.189, 1.22, 16.838], [8.764, 4.717, 15.345], [8.803, 10.456, 11.102], [4.095, 10.231, 15.769], [0.315, 5.172, 13.529], [1.55, 7.777, 14.879], [6.773, 4.961, 13.039], [8.638, 3.015, 15.256], [5.733, 10.4, 15.14], [7.351, 7.038, 17.0]]}, "notes_on_the_results": {"known_limit": "Where our DFT code holds a lanthanide's 4f shell in the core, it uses pslibrary's PAW files with an added f projector. That projector was set by agreement with VASP, so a repeat in VASP isn't wholly independent. "}, "run_times": ["melt and quench of 2 cells with the learned potential PET-MAD, 64 runs (167 atoms): 2,354 to 7,652 s each on 4 vCPUs (AMD EPYC, Intel Xeon).", "r²SCAN relaxation in our DFT code, 128 runs (167 atoms): 115 to 1,089 s each on 16 vCPUs (AMD EPYC, Intel Xeon).", "HSE06 single point in our DFT code, 4 runs (167 atoms): 449 to 905 s each on 16 vCPUs (AMD EPYC, Intel Xeon)."]}